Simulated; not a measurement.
{"formula": "La6AgSn", "space_group": "I4/mmm", "property": "Mössbauer parameters", "of": {"nucleus": "119Sn"}, "method": {"name": "r²SCAN", "program": "dft", "known_error": "In our tests its isomer shifts missed 27 measured ones by 0.12 mm/s on average, and its splittings were typically a quarter off, and too large for tin(II)."}, "notes": ["The parameters are for atoms at rest. Velocities are for the γ ray of 23.87 keV. The splitting has the sign of eQVzz, for the excited level's tabulated quadrupole moment Q of −132 mb (Stone, IAEA, INDC(NDS)-0833, 2021).", "The isomer shift is against CaSnO₃ or SnO₂, from the density at the nucleus by a straight line that is fitted to the measured shifts of 27 sites. How well it ranks similar crystals hasn't been tested.", "Spin–orbit coupling is left out, which can move the gradients at and beside Sn. In our tests it moved some heavy elements' by next to nothing, and Bi's in Bi₂Se₃ by over half."], "values": {"sites": {"Sn": {"isomer_shift_mm_per_s": 1.89, "quadrupole_splitting_mm_per_s": 0.13, "Vzz_1e21_V_per_m2": -1.54, "asymmetry": 0, "Vzz_axis": "along c (towards a neighbouring La)"}}}, "structure": {"cell": {"a": 5.7, "c": 16.062}, "sites": [["La", "4e", 0, 0, 0.275], ["La", "8g", 0, 0.5, 0.11], ["Ag", "2a", 0, 0, 0], ["Sn", "2b", 0, 0, 0.5]], "relaxed_in": "r²SCAN", "starting_structure": "a calculated one from the Alexandria database"}, "ground_state": {"method": "r²SCAN", "program": "dft", "energy_above_hull_meV_per_atom": 60, "magnetic_order": "none"}, "notes_on_the_results": {"notes": ["By Löwdin's projections, Sn's valence shell holds 1.34 s and 2.95 p electrons, of which the p orbital along the axis of Vzz holds 0.97 electrons, and the two across it 0.99 each on average. These counts move charge from anions to cations, so they compare only between sites with like neighbours, and to about 0.03 electron. In our tests an imbalance of under 0.2 electron followed the gradient poorly. In a few test crystals an s electron was worth about +3.6 mm/s of shift, and a p electron −0.4."]}, "run_times": {"this_property": ["r²SCAN single point with electric field gradients (8 atoms, 1,600 k-points): 15 s on 16 vCPUs (AMD EPYC).", "r²SCAN single point with electric field gradients (8 atoms, 800 k-points): 28 s on 4 vCPUs (AMD EPYC).", "r²SCAN single point (8 atoms, 392 k-points): 22 s on 4 vCPUs (AMD EPYC).", "Together these used 7.3 vCPU-minutes."]}}